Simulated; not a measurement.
{"formula": "PbGaNpCl6", "space_group": "P-31c", "property": "Bader charges", "method": {"name": "r²SCAN+U (U = 1 eV on Np), with Bader's analysis of the density", "program": "our DFT code", "known_error": "In our tests on over 100 crystals, our DFT code's and VASP's mean charges of an element differed by 0.01 e in the median, and by about 0.3 e at most, in perchlorates, where our DFT code's match a calculation with all the electrons."}, "notes": ["A Bader charge is not an oxidation state: in a salt it's usually smaller, and in an alloy it also counts how the atoms share the space.", "Our own script averages the atoms' charges, and gives any maximum of the density on a bond between two like atoms of a non-metal or metalloid to those atoms.", "The values leave out spin–orbit coupling.", "The remaining notes are on the crystal's structure and ground state.", "The ground state's moments on neptunium are the spins alone, without the orbital moments that spin–orbit coupling brings. The real moments on neptunium, and their order, may be quite different, or they may vanish.", "With spin–orbit coupling a gap in r²SCAN+U is usually too narrow, so it needn't be nearer the real one than the gap without.", "r²SCAN+U can choose the wrong magnetic order, or give one to a crystal that really has none."], "caution": "The crystal's structure or ground state is in some doubt; see the notes after the results.", "structure": {"cell": {"a": 7.328, "c": 12.612}, "sites": [["Pb", "2c", "1/3", "2/3", 0.25], ["Ga", "2b", 0, 0, 0], ["Np", "2d", "2/3", "1/3", 0.25], ["Cl", "12i", 0.0148, 0.3618, 0.6269]], "relaxed_in": "r²SCAN+U (U = 1 eV on Np)", "starting_structure": "a calculated one from the Alexandria database"}, "values": {"mean_charges_e": {"Pb": 1.34, "Ga": 0.8, "Np": 2.11, "Cl": -0.71}, "mean_basin_volumes_Å3": {"Pb": 24.7, "Ga": 25.8, "Np": 21.3, "Cl": 35.6}}, "ground_state": {"method": "r²SCAN+U", "program": "our DFT code", "energy_above_hull_meV_per_atom": 106, "magnetic_order": "ferromagnetic", "kind_of_order_is_decided_in_this_method": false}, "notes_on_the_results": {"notes": ["The basins leave out 3% of the cell, where the density is under 0.001 electrons per bohr³.", "The remaining notes are on the crystal's structure and ground state.", "The magnetic order is undecided, since the lowest states are too close to rank with confidence. The spins lie 7.3 Å or more apart and hardly couple, so they would be paramagnetic at all but the lowest temperatures.", "The gap depends on the order: in r²SCAN+U and on the same k-points, another state, with opposed spins and no net moment, has a gap that is 0.07 eV wider."]}, "run_times": {"this_property": ["Our DFT code, r²SCAN+U single point with Bader charges (18 atoms, 75 k-points, spin-polarised): 23 s on 16 vCPUs (Intel Xeon)."]}}